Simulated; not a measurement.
{"formula": "YbTe", "space_group": "Fm-3m", "property": "the optical frequencies, with the atoms that move in each", "method": {"name": "lattice dynamics at Γ, starting from the crystal as relaxed in HSE06+D3", "program": "our DFT code", "run_in": "HSE06+D3", "as_run": ["Our DFT code calculated the vibrations at Γ by perturbation theory in HSE06+D3, for the relaxed crystal."], "in_general": "The harmonic frequencies at the zone centre of the primitive cell are calculated in the ground state's own method and magnetic order, for a metal or an insulator. They leave out the longitudinal shift, anharmonicity and the rest of the zone, so they can't show that a crystal is stable. Against 15 or more crystals' measurements, r²SCAN's and HSE06's highest frequency was typically 2 or 3% off, more if soft. Our DFT code gives the force constants, or VASP the forces on displaced atoms, from which our own scripts take them. The scripts impose the crystal's symmetry and the acoustic sum rule, and find the modes."}, "notes": ["Our DFT code calculated the vibrations at Γ by perturbation theory in HSE06+D3, for the relaxed crystal."], "structure": {"cell": {"a": 6.242}, "sites": [["Yb", "4a", 0, 0, 0], ["Te", "4b", 0.5, 0.5, 0.5]], "relaxed_in": "HSE06+D3", "starting_structure": "a measured one from the Crystallography Open Database"}, "values": {"lowest_optical_vibration_at_Γ_in_cm⁻¹": 120, "highest_vibration_at_Γ_without_the_longitudinal_shift_in_cm⁻¹": 120}, "notes_on_the_results": {"notes": ["Optical vibrations at Γ in cm⁻¹: 120 (×3). Its kinetic energy is 58% Te and 42% Yb.", "Each element's frequency in cm⁻¹, if one of its atoms moved in every primitive cell, all in step, with the other atoms held, as a root mean square over sites and directions: Yb 78 and Te 91. The root mean square of all the frequencies at Γ, with the three acoustic ones as zero, is 85 cm⁻¹."]}, "run_times": {"this_calculation": ["Our DFT code, HSE06+D3 DFPT Γ-point phonons with their ground state (2 atoms, 9×9×9 k-mesh): 96 s on 32 vCPUs (Intel Xeon)."]}}